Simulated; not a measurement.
{"formula": "Sr2YCu2CrO8", "space_group": "P4/mmm", "property": "relaxed structure and formation energy", "method": {"name": "r²SCAN+U (U = 1 eV on Cr)", "program": "dft", "known_error": "On oxides and halides with a U in our tests, it missed measured formation enthalpies by 0.03 eV per atom and volumes by 1% on average. Its competing phases and elements may have used any of our builds. Put on one zero, their energies agreed within 0.13 meV per atom in nine of ten, but about one magnetic run in fifty ended in another state."}, "notes": ["A learned potential took the relaxation's first steps, and DFT finished it. No distortion of lower symmetry was looked for, except any that an order of spins or orbitals brings, so the crystal may be unstable against one.", "The hull is built from a list of measured and predicted phases of these elements, in the same method. Most of those were relaxed by a learned potential and then loosely by DFT, which in a few left the potential's cell as it was.", "The energies of the metals with a U, and of O₂, F₂ and Cl₂, each have a shift that is fitted to measured formation enthalpies.", "The states at the Fermi level are averaged over about 0.1 eV.", "A label such as O1 counts that element's sites, in the structure's order.", "Our list of phases has no other structure of this formula, so none was compared.", "r²SCAN binds monovalent Cu in oxides too weakly against divalent Cu and the metal, by about 0.1 eV for each Cu atom in our test against measurement. So it makes Cu₂O unstable against CuO and Cu, though the real one is stable.", "r²SCAN+U can choose the wrong magnetic order, or give one to a crystal that really has none."], "caution": "Some of these results are doubtful; see the notes after them.", "values": {"formation_energy_eV_per_atom": -2.351, "energy_above_hull_meV_per_atom": 64, "band_gap_eV": 0.0, "states_at_fermi_level_per_eV_per_atom": 0.32, "unenhanced_sommerfeld_coefficient_mJ_per_K2_per_mol_of_atoms": 0.75, "density_g_per_cm3": 5.83, "volume_Å3_per_atom": 11.62, "magnetic_order": "antiferromagnetic", "kind_of_order_is_decided_in_this_method": true, "net_moment_μB_per_formula_unit": 0.0, "dimensions_of_bonding": 3, "is_polar": false, "nearest_neighbours_Å": {"Cr–O": 1.79, "Cu–O": 1.92, "Y–O": 2.39, "Sr–O": 2.71}, "neighbours": {"Sr": "12 O (4 at 2.71, 4 at 2.72 and 4 at 2.91 Å) [SrO₁₂ cuboctahedron]", "Y": "8 O at 2.39 Å [YO₈ cube]", "Cu": "5 O (4 at 1.92 and 1 at 2.14 Å) [CuO₅ square pyramid]", "Cr": "6 O (2 at 1.79 and 4 at 1.91 Å) [CrO₆ octahedron]", "O1": "2 Cr at 1.91 Å (180° apart) and 4 Sr at 2.72 Å", "O2": "1 Cr at 1.79 Å, 1 Cu at 2.14 Å (Cr–O–Cu 180°) and 4 Sr at 2.71 Å", "O3": "2 Cu at 1.92 Å (169° apart), 2 Y at 2.39 Å and 2 Sr at 2.91 Å"}, "shortest_distances_of_other_pairs_Å": {"Y–Cu": 3.16, "Cu–Cu": 3.25, "Sr–Cr": 3.32, "Sr–Cu": 3.37, "Sr–Y": 3.63, "Sr–Sr": 3.83, "Y–Y": 3.83, "Cr–Cr": 3.83, "Cu–Cr": 3.93}, "lowest_mixture_of_other_formulas": [{"formula": "Sr3Cr2O8", "space_group": "C2", "share_of_atoms": 0.464, "formation_energy_eV_per_atom": -2.668, "structure_is_from": "the Materials Project"}, {"formula": "CuO", "space_group": "C2/c", "share_of_atoms": 0.214, "formation_energy_eV_per_atom": -0.845, "structure_is_from": "the Materials Project"}, {"formula": "Y2O3", "space_group": "Ia-3", "share_of_atoms": 0.179, "formation_energy_eV_per_atom": -3.96, "structure_is_from": "the Materials Project"}, {"formula": "SrCuO2", "space_group": "Cmcm", "share_of_atoms": 0.143, "formation_energy_eV_per_atom": -2.015, "structure_is_from": "the Materials Project"}], "energy_above_that_mixture_meV_per_atom": 64}, "structure": {"cell": {"a": 3.826, "c": 11.116}, "sites": [["Sr", "2g", 0, 0, 0.3263], ["Y", "1a", 0, 0, 0], ["Cu", "2h", 0.5, 0.5, 0.1463], ["Cr", "1d", 0.5, 0.5, 0.5], ["O", "2e", 0, 0.5, 0.5], ["O", "2h", 0.5, 0.5, 0.3391], ["O", "4i", 0, 0.5, 0.1289]], "relaxed_in": "r²SCAN+U (U = 1 eV on Cr)", "before_relaxation": {"source": "a calculated one from the Alexandria database", "space_group": "P4/mmm", "cell": {"a": 3.845, "c": 11.552}, "sites": [["Sr", "2g", 0, 0, 0.3349], ["Y", "1a", 0, 0, 0], ["Cu", "2h", 0.5, 0.5, 0.1556], ["Cr", "1d", 0.5, 0.5, 0.5], ["O", "2e", 0, 0.5, 0.5], ["O", "2h", 0.5, 0.5, 0.3335], ["O", "4i", 0, 0.5, 0.1235]]}}, "notes_on_the_results": {"notes": ["Through its 12 O, Sr shares faces with 5 Sr, 1 Y, 4 Cu and 4 Cr, and corners with 8 Sr and 4 Y. Through its 8 O, Y shares faces with 2 Sr, edges with 4 Y and 8 Cu, and corners with 8 Sr. Through its 5 O, Cu shares faces with 4 Sr, edges with 4 Y, and corners with 4 Cu (Cu–O–Cu 169°) and 1 Cr. Through its 6 O, Cr shares faces with 8 Sr, and corners with 2 Cu and 4 Cr (Cr–O–Cr 180°).", "The formation energy is relative to fcc Sr (ferromagnetic in r²SCAN, unlike the real metal; the moments lower that metal by about 8 meV per Sr atom), hcp Y (ferromagnetic in r²SCAN, unlike the real metal; the moments lower that metal by about 40 meV per Y atom), fcc Cu, Cr's fitted energy and O₂'s fitted energy.", "Occupations of the d shells' natural orbitals, out of 1 for each spin, with U = 1 eV on Cr: Cr, majority 0.97, 0.58, 0.47, 0.41, 0.38 and minority 0.40, 0.34, 0.28, 0.26, 0.22.", "The electrons with a U may settle in several states, and this is the lowest that a search found in this cell.", "The crystal comes out as a metal with its U, which suits insulators: a U favours moments, and an order of charges or orbitals that would open a gap can be missed."]}, "run_times": {"relaxation_and_ground_state": ["The learned potential PET-OMat, first guess at the structure, which DFT may not use (14 atoms): 8 s on 4 vCPUs (Intel Xeon).", "r²SCAN+U single point, 14 runs: from 14 s (14 atoms, 50 k-points, spin-polarised) to 46 s (28 atoms, 24 k-points, spin-polarised, light settings) on 4 vCPUs, summing to 6.0 min.", "r²SCAN+U single point, 13 runs (28 atoms, spin-polarised, light settings): from 13 s to 37 s (both of those: 64 k-points) on 16 vCPUs, summing to 5.5 min.", "r²SCAN+U search for the lowest filling of the orbitals, 2 runs (spin-polarised, light settings): 34 s (28 atoms, 9 k-points) and 4.7 min (14 atoms, 16 k-points) on 4 vCPUs (Intel Xeon).", "r²SCAN+U relaxation, 5 runs (spin-polarised): from 16 s (14 atoms, 256 k-points, 2 steps) to 4.2 min (28 atoms, 320 k-points, 5 steps) on 16 vCPUs, summing to 9.4 min.", "r²SCAN+U single point with band energies (28 atoms, 320 k-points, bands at 161 k-points, spin-polarised): 3.6 min on 16 vCPUs (Intel Xeon).", "Together these used 5.7 vCPU-hours."]}}